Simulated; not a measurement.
{"formula": "Zr4CuGe", "space_group": "I422", "property": "plasma frequency and Fermi velocity", "method": {"name": "r²SCAN", "program": "The DFT code and BoltzTraP2 26.3.1", "known_error": "In our tests on 28 metals, its plasma frequencies missed the measured ones by 13% in the median and were mostly too high, most of all in the magnets Fe and FeSn, at 1.7 and 2.6 times the measured."}, "notes": ["BoltzTraP2 interpolated the bands from 405 irreducible k-points. The sums over the Fermi surface are at 300 K, without spin–orbit coupling. The plasma frequency is Drude's, unscreened. All electrons are taken to have one mean free path λ, which isn't calculated. Correlations that make electrons heavier are left out."], "values": {"plasma_frequency_eV": 3.02, "rms_fermi_velocity_1e5_m_per_s": 2.34, "resistivity_times_mean_free_path_1e-16_ohm_m2": 14.5, "lowest_plasma_frequency_eV": 2.64, "highest_plasma_frequency_eV": 3.68, "resistivity_times_mean_free_path_along_best_axis_1e-16_ohm_m2": 10.9, "resistivity_times_mean_free_path_along_worst_axis_1e-16_ohm_m2": 17.3}, "structure": {"cell": {"a": 6.588, "c": 5.432}, "sites": [["Zr", "8j", 0.1566, 0.6566, 0.25], ["Cu", "2a", 0, 0, 0], ["Ge", "2b", 0, 0, 0.5]], "relaxed_in": "r²SCAN", "starting_structure": "a calculated one from the Alexandria database"}, "ground_state": {"method": "r²SCAN", "program": "dft", "energy_above_hull_meV_per_atom": 28, "magnetic_order": "none"}, "notes_on_the_results": {"notes": ["The plasma frequency is 2.64 eV in the ab plane and 3.68 along c, with a root mean square of 3.02. On their own k-mesh, these sums have 1.26 states per eV and atom at the Fermi level.", "The resistivity times λ is 17.3 × 10⁻¹⁶ Ω m² in the ab plane and 10.9 along c, with a harmonic mean of 14.5."]}, "run_times": {"this_property": ["r²SCAN single point with band energies, 2 runs (6 atoms, 360 k-points): 15 s (bands at 75 k-points) and 23 s (bands at 163 k-points) on 4 vCPUs (AMD EPYC).", "r²SCAN single point with band energies, 3 runs (6 atoms, 360 k-points): from 13 s (bands at 405 k-points) to 14 s (bands at 320 k-points) on 16 vCPUs (AMD EPYC), summing to 41 s.", "BoltzTraP2, band interpolation and Boltzmann transport, 3 runs (6 atoms, 6 bands): from 4 s (163 irreducible k-points) to 5 s (75 irreducible k-points) on 4 vCPUs (AMD EPYC), summing to 13 s.", "Together these used 14 vCPU-minutes."]}}